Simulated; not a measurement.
{"formula": "Sr2GaUO6", "space_group": "P2_1/c", "property": "effective masses", "method": {"name": "r²SCAN+U without spin–orbit coupling or phonons, as the bare bands' conductivity masses, averaged over each edge's carriers at 300 K", "program": "The DFT code and BoltzTraP2 26.3.1"}, "notes": ["A carrier's mass is the harmonic mean over directions.", "The distance to the next band is the least at one k-point, among the states within 0.1 eV of the edge.", "The moments are held in their order, which a real crystal may have lost at 300 K. Another order, even of nearly the same energy, can halve or double a heavy mass.", "Values are capped at 50 mₑ. A heavier mass is only rough, and the interpolation's noise can make it far too light.", "These masses can depend strongly on the U, and with the same U two codes differed by a quarter in one of our tests. Real carriers in such a crystal may hop as small polarons, which are left out.", "In reality an actinide's 5f bands are much changed by spin–orbit coupling and by correlation, which are left out, so the figures for any edge that is made of them are only a rough guide.", "Coordinates of k are in the reciprocal axes of the conventional cell.", "The remaining notes are on the crystal's structure and ground state.", "The ground state's moments on uranium are the spins alone, without the orbital moments that spin–orbit coupling brings. The real moments on uranium, and their order, may be quite different, or they may vanish.", "In our tests on UO₂, CeO₂ and CeF₃, the gap in r²SCAN+U was about 1 to 3 eV too narrow (against the measured gaps in Chen and Kaltsoyannis, J. Phys. Chem. C 126, 11426, 2022; Lukens et al., Chemical Science, 2023; and Itoh et al., Journal of Luminescence, 2009).", "With spin–orbit coupling a gap in r²SCAN+U is usually too narrow, so it needn't be nearer the real one than the gap without.", "r²SCAN+U can choose the wrong magnetic order, or give one to a crystal that really has none."], "caution": "Some of these results are doubtful; see the notes after them.", "values": {"electron_mass_mₑ": 2.4, "electron_masses_by_direction_mₑ": {"along b": 1.5, "along a": 1.9, "normal to the ab plane": 12}, "electron_density_of_states_mass_mₑ": 3.3, "effective_density_of_conduction_states_at_300_K_per_cm3": 1.5e+20, "conduction_bottom_at": "zone-boundary point k = (0, 0.5, 0.5)", "distance_to_the_next_conduction_band_of_its_spin_eV": 0.08, "hole_mass_mₑ": "over 50", "hole_masses_by_direction_mₑ": {"along b": "over 50", "at 8° from a": "over 50", "at 8° from the normal to the ab plane": "over 50"}, "hole_density_of_states_mass_mₑ": 39, "effective_density_of_valence_states_at_300_K_per_cm3": 6.1e+21, "valence_top_at": "zone-boundary point k = (0, 0.5, 0)", "distance_to_the_next_valence_band_of_its_spin_eV": 1.07}, "structure": {"cell": {"a": 5.77, "b": 5.77, "c": 9.958, "beta": 125.14}, "sites": [["Sr", "4e", 0.2427, 0.0245, 0.7486], ["Ga", "2a", 0, 0, 0], ["U", "2d", 0.5, 0, 0.5], ["O", "4e", 0.1774, 0.2287, 0.4659], ["O", "4e", 0.2353, 0.7129, 0.4654], ["O", "4e", 0.3067, 0.0118, 0.2413]], "relaxed_in": "r²SCAN+U (U = 1 eV on uranium)", "starting_structure": "a calculated one from the Alexandria database"}, "ground_state": {"method": "r²SCAN+U", "program": "dft", "energy_above_hull_meV_per_atom": 9, "magnetic_order": "antiferromagnetic"}, "notes_on_the_results": {"notes": ["The valence band comes within 0.02 eV of its top at the zone-boundary point k = (0, 0.5, 0.5) too.", "Holes, whose edge lies at the zone-boundary point k = (0, 0.5, 0): 1800 mₑ along b, 3300 at 8° from a and 11000 at 8° from the normal to the ab plane, with a harmonic mean of 3200. Their band comes within 0.02 eV of that edge at the zone-boundary point k = (0, 0.5, 0.5), where the gap counts as direct. Their density-of-states mass, with all bands and valleys, is 39.1 mₑ. At the edge's own wavevector, the next band of its spin lies 1.10 eV lower. Among the states within 0.1 eV of the edge, that vertical distance falls to about 1.07 eV."], "on_the_method": {"known_error": "We have no test on magnets or on bands as narrow as its holes', whose masses depend strongly on the functional and the U, and whose real carriers often hop as small polarons."}}, "run_times": {"this_property": ["r²SCAN+U single point with band energies, 6 runs (20 atoms, 150 k-points, spin-polarised): from 39 s (bands at 1 k-point) to 2.8 min (bands at 320 k-points) on 16 vCPUs, summing to 9.6 min.", "BoltzTraP2, band interpolation and Boltzmann transport (20 atoms, 20 bands, 624 irreducible k-points): 10 s on 4 vCPUs (Intel Xeon).", "Together these used 2.6 vCPU-hours."]}}